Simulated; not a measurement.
{"formula": "Sr2Au4AlSn3", "space_group": "P-4m2", "property": "orbital make-up of the electronic states", "method": {"name": "r²SCAN, with Löwdin's projections of the states", "program": "our DFT code", "known_error": "In our tests on 61 crystals, our DFT code and VASP agreed within 0.05 eV on a centre and 1 point on a share nine times in ten, but another choice of orbitals often changes a share by 10 to 60% of itself, and typically moves a centre by 0.1 eV, or by 0.3 for an early metal's d and 0.7 for a metal's p."}, "notes": ["Our DFT code projects the states on free atoms' orbitals, made orthogonal by Löwdin's method, and our own script averages over energy, so counts and shares are approximate.", "A shell's centre is the mean energy of the middle 80% of its filled states, over all its element's atoms, and its marks are the means around their 10% and 90% points. Its count includes its share of the bonds, so a formally empty shell has one too.", "Energies are from the Fermi level, and states are counted down to −12 eV, or −17 for Al 3p, Sn 5s and Sn 5p. A shell may have gaps between its marks, so its centre is a mean and needn't be a level. Weight in a distant band can pull a mark far out, and the centre too.", "Densities of states are of both spins, and are converged to about 5%, except beside narrow peaks and in dips. Those at the Fermi level are averaged over about 0.1 eV, so beside a steep edge they take in its tail.", "The rest of the states lies in shells that aren't named, such as most elements' outer s, or in no orbital, as between the atoms. Most metals' empty p shells aren't projected on, so their neighbours' counts and shares take in part of that weight.", "The empty d shell of Sr is projected on for the shares, and not for the counts.", "The d shell of Sr is wide enough to take in part of the neighbours' states, so its weight at the Fermi level can be too high.", "These states are calculated without spin–orbit coupling, which would split Au 5d and Sn 5p."], "values": {"filled_shells": {"Au 5d": {"electrons_per_atom": 9.7, "centre_eV": -5.11, "lower_mark_eV": -6.1, "upper_mark_eV": -3.7}, "Al 3p": {"electrons_per_atom": 2.4, "centre_eV": -3.13, "lower_mark_eV": -7.8, "upper_mark_eV": -0.4}, "Sn 5s": {"electrons_per_atom": 1.6, "centre_eV": -7.62, "lower_mark_eV": -9.7, "upper_mark_eV": -2.3}, "Sn 5p": {"electrons_per_atom": 3.2, "centre_eV": -3.03, "lower_mark_eV": -6.3, "upper_mark_eV": -0.5}}, "states_at_the_fermi_level_per_eV_per_atom": 0.37, "mean_states_per_eV_per_atom_in_ranges_from_the_fermi_level": {"−1.5 to 0 eV": 0.44, "−0.3 to 0 eV": 0.39, "0 to 0.3 eV": 0.34, "0 to 1.5 eV": 0.31}, "shares_at_the_fermi_level_percent": {"Sn 5p": 39, "Sr 4d": 22, "Al 3p": 11, "Au 5d": 11, "Sn 5s": 4, "the rest": 14}, "states_at_the_fermi_level_per_eV_per_atom_of_its_element": {"Sr 4d": 0.4, "Au 5d": 0.1, "Al 3p": 0.41, "Sn 5s": 0.048, "Sn 5p": 0.48}}, "structure": {"cell": {"a": 4.605, "c": 11.305}, "sites": [["Sr", "2g", 0, 0.5, 0.2454], ["Au", "1a", 0, 0, 0], ["Au", "1b", 0.5, 0.5, 0], ["Au", "2g", 0, 0.5, 0.6254], ["Al", "1c", 0.5, 0.5, 0.5], ["Sn", "1d", 0, 0, 0.5], ["Sn", "2g", 0, 0.5, 0.8651]], "relaxed_in": "r²SCAN", "starting_structure": "a calculated one from the Alexandria database"}, "ground_state": {"method": "r²SCAN", "program": "our DFT code", "energy_above_hull_meV_per_atom": 23, "magnetic_order": "none"}, "notes_on_the_results": {"notes": ["Within 1.5 eV of the Fermi level the density of states, per eV and atom and averaged over about 0.1 eV, is highest (0.49) at −0.95 eV. Within 1.5 eV of the Fermi level it is lowest (0.25) at +1.00 eV."]}, "run_times": {"this_property": ["Our DFT code, r²SCAN single point with density of states, 2 runs (10 atoms, 256 k-points, 1,176-point k-mesh for the density of states): 32 to 40 s each on 16 vCPUs (AMD EPYC).", "Of these, the runs added for the analysis of the shells (methods run: r²SCAN) used 8.5 vCPU-minutes.", "Of these, the runs added for the analysis of the Fermi level (methods run: r²SCAN) used 11 vCPU-minutes.", "A calculation may also rest on runs that weren't added for it."]}}